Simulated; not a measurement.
{"formula": "Y6In2N", "space_group": "Fm-3m", "property": "Raman spectrum", "method": {"name": "harmonic modes at Γ, from force constants by displacements in r²SCAN", "program": "The DFT code, with our own scripts for the modes and their symmetries", "known_error": "In our tests on 8 metals, half of 23 measured Raman lines were met within 2.1%, but three were 13 to 15% off."}, "notes": ["Only a few kinds of bond are examined in naming a mode's motion, so it may also stretch others.", "The lines' areas aren't calculated.", "Scattering by magnons is left out.", "The k-points can move a metal's low modes far: in our tests a denser mesh raised one by half in one metal, and made a large imaginary one real in another."], "caution": "Some of these results are doubtful; see the notes after them.", "structure": {"cell": {"a": 9.72}, "sites": [["Y", "24e", 0.244, 0, 0], ["In", "8c", 0.25, 0.25, 0.25], ["N", "4a", 0, 0, 0]], "relaxed_in": "r²SCAN", "starting_structure": "a calculated one from the Alexandria database"}, "values": {"lines_allowed_by_symmetry": 4, "strongest_line_cm-1": null, "strongest_line_percent_of_area": null, "strongest_line_efficiency_1e-9_per_cm_per_sr": null, "total_efficiency_1e-9_per_cm_per_sr": null, "lines": [{"frequency_cm-1": 92, "symmetry": "T2g", "kinetic_energy_and_motion": "In 96%"}, {"frequency_cm-1": 141, "symmetry": "Eg", "kinetic_energy_and_motion": "Y 100%; stretches Y–N antisymmetrically"}, {"frequency_cm-1": 152, "symmetry": "T2g", "kinetic_energy_and_motion": "Y 96%; bends Y₆N groups"}, {"frequency_cm-1": 220, "symmetry": "A1g", "kinetic_energy_and_motion": "Y 100%; stretches Y–N symmetrically"}], "optical_modes_by_where_symmetry_allows_them": {"Raman": "A1g + Eg + 2T2g", "infrared": "3T1u", "neither Raman nor infrared": "T1g + T2u"}}, "ground_state": {"method": "r²SCAN", "program": "dft", "energy_above_hull_meV_per_atom": 61, "magnetic_order": "ferromagnetic", "kind_of_order_is_decided_in_this_method": false}, "notes_on_the_results": {"notes": ["The run for the vibrations, on its own k-mesh and smearing, didn't keep the crystal's weak moments as they were. The largest, on Y, went from 0.033 to 0.008 μB. So these frequencies aren't those of the crystal's own magnetic state, which may have others.", "In r²SCAN the crystal has no gap, so any laser would be in resonance.", "The forces are far from proportional to the displacements, so these frequencies are rough.", "A separate calculation of its harmonic spectrum, by frozen waves, found no imaginary mode at its own wavevectors.", "The remaining notes are on the crystal's structure and ground state.", "The magnetic order is undecided, since a rougher run with opposed spins, which are slight within the atomic spheres, ended near or below parallel spins and wasn't followed up. DFT often gives a metal weak moments that the real one lacks, so this one's may not be real."]}, "run_times": {"this_property": ["r²SCAN finite-difference Γ-point phonons with their ground state (9 atoms, 7×7×7 k-mesh, spin-polarised): 5.3 min on 16 vCPUs (Intel Xeon)."]}}